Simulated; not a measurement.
{"material": "amorphous SiO₂/largely crystalline HfO₂ with an oxide layer of 50% Mo and 50% Pm", "family": "dipole layers between amorphous silica and largely crystalline hafnia", "design": {"dopant": "Mo", "codopant": "Pm", "share": 50}, "added_cations_1e14_per_cm2": {"Mo": 3.63, "Pm": 3.63}, "method": "Learned potentials made this structure. NEP89 quenched the two films, and PET-MAD relaxed them, and then, with every mass set to 25 u, melted the middle of the stack at 5000 K, held it at 3200 K for 4.5 ps, cooled it to 1400 K in 9 ps and then to 100 K, and relaxed it. r²SCAN in our DFT code at 500 eV (PAW, Γ point, dipole correction) then relaxed it for up to 12 steps, towards 0.12 eV/Å. Atoms tagged 0 stayed where the potentials put them, and those tagged 2 moved as one body. The undoped stacks' and crystalline oxides' values were calculated beforehand in our DFT code, with the same PAW files. A threshold shift is the vacuum step of a blank, which is the same stack with a layer of HfO₂, less this stack's. The learned potential is poor for open 4f shells, so it melted La in place of Pm, and only the DFT relaxation tells the two apart. There Pm is trivalent, with its 4f electrons held in the core, so their levels are left out of the gap.", "check_against_measurements": "This method missed its check: for six elements, differences between mean shifts were 0.32 V off, where 0.25 was allowed and predicting no change gives 0.44. That supports a large change's direction, and not its size. The other quantities are unchecked. No measured shift was compared for Mo. No measured shift was compared for Pm.", "limits": "There is no silicon channel, gate metal or fixed charge, and the layer was put at the interface by hand. The potentials have no explicit long-range electrostatics. PET-MAD's energies favour large dipoles more than r²SCAN's do, so it probably exaggerates differences between layers. The slab's free faces can set its gap. The melt's height is fixed by an assumed volume for each oxide, which the added thickness mostly repeats.", "note": "This is one small glass. Its step scatters from glass to glass by 0.6 to 1.2 V, depending on the layer, so only the mean of many is a prediction. A state's shares are as our DFT code divides it among the atoms, and another division would give other shares.", "caution": "Some of these results are doubtful; see the notes after them.", "zero_of_the_shifts": "The blank only adds HfO₂ to HfO₂, which should shift nothing, yet its vacuum step lies 0.26 ± 0.05 V from that of the stack with no layer, for an unknown cause. So the zero of these shifts is unsure by about that much, and those from the blank were mostly more negative than the measured ones.", "threshold_shift_of_all_cells_V": {"mean": -0.366, "standard_error": 0.074, "cells": 124, "mean_from_the_stack_with_no_layer": -0.095}, "r2SCAN": {"vacuum_step_hafnia_less_silica_eV": -1.023, "slab_gap_eV": 1.907, "highest_filled_state_shares": {"O": 0.93, "Si": 0.0, "Hf": 0.06, "Mo": 0.01, "Pm": 0.0}, "lowest_empty_state_shares": {"O": 0.36, "Si": 0.02, "Hf": 0.0, "Mo": 0.6, "Pm": 0.02}, "threshold_shift_V": -0.818, "largest_force_left_eV_per_angstrom": 0.133, "dopants": {"Mo": {"effective_coordination_number": 3.98, "oxygen_bond_angstrom": 1.782, "share_of_its_oxygens_on_Si": 0.33, "share_of_its_oxygens_on_Hf": 0.22}, "Pm": {"effective_coordination_number": 5.66, "oxygen_bond_angstrom": 2.378, "share_of_its_oxygens_on_Si": 0.41, "share_of_its_oxygens_on_Hf": 0.32}}, "Si_O_Si_bridges": 42, "oxygens_on_one_Si": 12, "O_O_bonds": 0}, "structure_from_the_learned_potentials": {"cell_angstrom": [10.5, 10.5, 30.0], "elements": "O Si O Si O O Si Si O Si O Si O O O O Si O O O O Si Si O O O Si O O O O O Si O O O O Si O O O O Si O O Si Si Si O O O Si O O Si O O O O O O Si Si O O O O O Si Si Si Si O Hf O O Hf O O O Hf Hf O O O Hf O Hf O Hf O O Hf O O O O Hf O O O O O Hf Hf O O Hf Hf O O Hf Hf O Hf O O Hf O O O O O O O O Hf O Hf O Hf O O O O O O Hf O O O Hf Hf Hf O Mo O O O O O O O Mo O O O O O Pm O Pm Mo O O O Pm O Mo Pm", "tags": "00111000011111000101011110011001010101110110101111110011011000000000001111222222211212111121222212111111212122222222212111122221112212121111211111111111111111111111111111", "positions_angstrom": [[10.264, 2.8, 5.348], [2.263, 7.018, 6.892], [4.925, 5.891, 12.1], [10.326, 2.864, 11.175], [3.952, 8.193, 10.347], [3.798, 2.827, 8.137], [10.419, 5.594, 7.388], [8.931, 3.667, 5.856], [3.517, 6.931, 5.889], [3.987, 9.619, 11.138], [5.906, 2.099, 9.445], [4.452, 2.814, 9.632], [7.407, 5.54, 12.324], [5.388, 10.365, 10.739], [2.628, 7.058, 8.473], [5.298, 7.05, 7.713], [6.586, 6.3, 8.305], [9.555, 2.219, 12.448], [7.691, 7.498, 8.37], [9.006, 6.147, 10.414], [1.378, 5.684, 6.709], [8.956, 10.084, 10.74], [6.148, 7.129, 16.788], [0.046, 4.419, 11.632], [10.474, 0.158, 10.636], [4.754, 1.205, 6.196], [3.985, 2.627, 6.533], [9.312, 2.617, 9.935], [1.338, 2.441, 10.904], [5.816, 10.239, 8.166], [1.142, 0.468, 5.978], [4.082, 9.42, 12.702], [9.658, 3.0, 8.418], [7.216, 0.039, 16.488], [2.437, 2.69, 5.984], [3.012, 4.044, 12.375], [10.167, 6.987, 8.164], [6.309, 6.465, 11.426], [4.354, 4.361, 10.074], [7.174, 2.958, 16.181], [7.506, 3.908, 5.07], [1.274, 8.275, 10.38], [6.237, 0.502, 9.531], [3.308, 9.922, 7.288], [2.055, 5.254, 15.564], [5.055, 7.336, 6.126], [1.239, 9.859, 9.985], [9.026, 7.309, 9.279], [6.37, 5.959, 9.881], [7.808, 0.337, 9.895], [9.131, 8.627, 10.16], [3.716, 5.094, 11.377], [1.452, 8.335, 6.384], [1.031, 9.946, 8.384], [2.586, 7.393, 10.022], [3.822, 2.073, 10.948], [5.306, 8.948, 5.902], [2.523, 6.063, 10.909], [6.617, 7.954, 11.847], [5.923, 6.235, 5.26], [10.247, 4.506, 8.57], [1.723, 9.815, 6.963], [6.281, 4.722, 5.831], [6.855, 5.044, 7.321], [4.933, 3.802, 5.903], [8.547, 2.899, 7.239], [9.44, 5.187, 6.166], [0.447, 2.175, 7.833], [0.943, 2.064, 6.263], [4.836, 10.209, 6.86], [2.603, 2.5, 11.954], [8.833, 1.056, 13.292], [2.114, 1.474, 16.265], [0.635, 4.316, 19.194], [0.519, 6.331, 24.866], [0.514, 8.773, 24.928], [9.268, 2.385, 24.505], [2.264, 6.38, 22.908], [4.014, 6.33, 24.865], [2.265, 1.133, 22.924], [2.264, 7.626, 24.497], [4.008, 3.968, 19.625], [0.561, 0.122, 21.161], [9.265, 9.105, 23.115], [4.463, 6.769, 16.817], [5.767, 2.385, 24.505], [3.921, 10.485, 21.212], [5.808, 1.384, 20.724], [9.353, 5.237, 19.13], [2.284, 6.768, 20.748], [5.762, 6.384, 22.907], [6.397, 7.546, 15.229], [0.518, 4.967, 23.39], [2.265, 3.851, 23.108], [7.516, 8.773, 24.93], [0.516, 3.529, 24.924], [10.335, 2.417, 19.69], [9.265, 7.629, 24.498], [7.537, 5.261, 21.255], [2.319, 5.496, 19.192], [0.537, 10.124, 17.772], [7.452, 10.463, 21.307], [5.46, 2.631, 19.109], [9.225, 6.515, 20.729], [4.016, 10.219, 23.406], [2.5, 0.482, 19.141], [9.268, 6.381, 22.911], [0.96, 1.513, 17.996], [7.517, 10.221, 23.408], [5.767, 3.855, 23.111], [7.517, 1.087, 24.883], [2.266, 2.382, 24.506], [0.516, 10.219, 23.406], [9.269, 3.851, 23.106], [7.519, 4.967, 23.387], [0.519, 1.086, 24.882], [4.014, 8.771, 24.926], [0.294, 9.195, 19.519], [4.017, 1.085, 24.881], [5.758, 10.338, 19.365], [3.966, 5.273, 21.283], [3.775, 3.982, 17.434], [4.266, 7.766, 20.506], [5.767, 9.109, 23.118], [7.519, 3.53, 24.92], [5.766, 1.137, 22.924], [5.765, 7.627, 24.497], [6.919, 5.682, 16.873], [7.482, 9.168, 19.44], [2.138, 8.318, 19.354], [4.015, 4.967, 23.389], [2.265, 9.106, 23.115], [7.351, 7.75, 20.821], [9.266, 1.132, 22.925], [0.532, 5.139, 21.184], [7.514, 6.332, 24.861], [0.444, 7.676, 21.048], [2.438, 1.414, 20.899], [4.092, 2.561, 21.186], [7.558, 2.458, 20.59], [4.015, 3.528, 24.922], [9.118, 1.271, 20.842], [3.873, 9.427, 19.327], [5.795, 6.439, 20.847], [9.668, 1.107, 14.712], [9.348, 5.687, 12.26], [2.207, 2.907, 19.485], [9.262, 4.8, 13.912], [9.333, 1.661, 17.177], [10.033, 7.13, 12.751], [9.236, 7.967, 19.184], [3.824, 9.568, 17.289], [8.612, 10.231, 12.353], [3.157, 10.427, 15.852], [2.281, 9.307, 14.968], [2.139, 1.9, 13.36], [6.454, 8.095, 18.024], [4.597, 0.362, 14.972], [9.02, 10.483, 19.35], [7.369, 3.958, 18.639], [4.653, 4.639, 14.893], [6.992, 4.997, 14.687], [3.676, 5.221, 16.215], [5.572, 5.294, 19.249], [0.658, 3.496, 17.297], [2.646, 10.401, 10.565], [0.918, 3.12, 14.888], [7.376, 1.282, 13.974], [8.081, 1.411, 15.968], [6.096, 9.37, 13.614]]}, "structure_after_r2SCAN": {"cell_angstrom": [10.5, 10.5, 30.0], "elements": "O Si O Si O O Si Si O Si O Si O O O O Si O O O O Si Si O O O Si O O O O O Si O O O O Si O O O O Si O O Si Si Si O O O Si O O Si O O O O O O Si Si O O O O O Si Si Si Si O Hf O O Hf O O O Hf Hf O O O Hf O Hf O Hf O O Hf O O O O Hf O O O O O Hf Hf O O Hf Hf O O Hf Hf O Hf O O Hf O O O O O O O O Hf O Hf O Hf O O O O O O Hf O O O Hf Hf Hf O Mo O O O O O O O Mo O O O O O Pm O Pm Mo O O O Pm O Mo Pm", "tags": "00111000011111000101011110011001010101110110101111110011011000000000001111222222211212111121222212111111212122222222212111122221112212121111211111111111111111111111111111", "positions_angstrom": [[10.264, 2.8, 5.348], [2.263, 7.018, 6.892], [4.855, 5.939, 12.067], [10.295, 2.83, 11.162], [3.943, 8.198, 10.281], [3.798, 2.827, 8.137], [10.419, 5.594, 7.388], [8.931, 3.667, 5.856], [3.517, 6.931, 5.889], [3.962, 9.607, 11.095], [5.905, 2.099, 9.455], [4.448, 2.817, 9.632], [7.314, 5.599, 12.314], [5.356, 10.379, 10.74], [2.628, 7.058, 8.473], [5.298, 7.05, 7.713], [6.586, 6.3, 8.305], [9.548, 2.138, 12.442], [7.691, 7.498, 8.37], [9.005, 6.107, 10.422], [1.378, 5.684, 6.709], [8.939, 10.048, 10.725], [5.59, 6.999, 16.436], [-0.014, 4.351, 11.731], [10.443, 0.157, 10.608], [4.754, 1.205, 6.196], [3.985, 2.627, 6.533], [9.266, 2.632, 9.929], [1.3, 2.451, 10.818], [5.816, 10.239, 8.166], [1.142, 0.468, 5.978], [3.988, 9.338, 12.642], [9.658, 3.0, 8.418], [6.668, -0.077, 16.027], [2.437, 2.69, 5.984], [2.97, 4.038, 12.293], [10.167, 6.987, 8.164], [6.24, 6.542, 11.421], [4.371, 4.368, 10.054], [6.705, 2.933, 15.912], [7.506, 3.908, 5.07], [1.261, 8.284, 10.385], [6.222, 0.5, 9.539], [3.308, 9.922, 7.288], [1.746, 5.041, 14.869], [5.055, 7.336, 6.126], [1.222, 9.864, 9.982], [9.023, 7.278, 9.286], [6.354, 5.998, 9.885], [7.795, 0.315, 9.887], [9.129, 8.593, 10.16], [3.683, 5.098, 11.333], [1.452, 8.335, 6.384], [1.031, 9.946, 8.384], [2.566, 7.402, 10.014], [3.786, 2.072, 10.922], [5.306, 8.948, 5.902], [2.484, 6.059, 10.87], [6.542, 8.028, 11.838], [5.923, 6.235, 5.26], [10.247, 4.506, 8.57], [1.723, 9.815, 6.963], [6.281, 4.722, 5.831], [6.855, 5.044, 7.321], [4.933, 3.802, 5.903], [8.547, 2.899, 7.239], [9.44, 5.187, 6.166], [0.447, 2.175, 7.833], [0.943, 2.064, 6.263], [4.836, 10.209, 6.86], [2.546, 2.506, 11.905], [8.683, 1.01, 13.216], [1.564, 1.364, 15.951], [-0.106, 4.065, 18.785], [-0.298, 6.137, 24.438], [-0.303, 8.579, 24.5], [8.451, 2.191, 24.077], [1.447, 6.186, 22.48], [3.197, 6.136, 24.437], [1.448, 0.939, 22.496], [1.448, 7.432, 24.069], [3.241, 3.788, 19.173], [-0.251, -0.155, 20.793], [8.448, 8.911, 22.687], [3.933, 6.643, 16.26], [4.95, 2.191, 24.078], [3.082, 10.32, 20.793], [5.014, 1.218, 20.299], [8.598, 4.968, 18.734], [1.496, 6.551, 20.324], [4.945, 6.19, 22.479], [6.077, 7.426, 14.94], [-0.299, 4.773, 22.962], [1.448, 3.657, 22.68], [6.699, 8.579, 24.502], [-0.301, 3.335, 24.496], [9.816, 2.152, 19.478], [8.448, 7.435, 24.07], [6.721, 5.046, 20.787], [1.538, 5.265, 18.783], [-0.239, 9.906, 17.314], [6.661, 10.286, 20.893], [4.718, 2.473, 18.706], [8.449, 6.301, 20.292], [3.199, 10.025, 22.978], [1.607, 0.2, 18.795], [8.451, 6.187, 22.483], [0.278, 1.267, 17.523], [6.7, 10.027, 22.98], [4.95, 3.661, 22.683], [6.7, 0.893, 24.455], [1.449, 2.188, 24.078], [-0.301, 10.025, 22.978], [8.452, 3.657, 22.678], [6.702, 4.773, 22.959], [-0.298, 0.892, 24.454], [3.197, 8.577, 24.498], [-0.461, 8.985, 19.086], [3.2, 0.891, 24.453], [4.957, 10.16, 18.989], [3.176, 5.082, 20.855], [3.18, 3.878, 16.956], [3.469, 7.596, 20.127], [4.95, 8.915, 22.69], [6.702, 3.336, 24.492], [4.949, 0.943, 22.496], [4.948, 7.433, 24.069], [6.372, 5.582, 16.647], [6.716, 9.007, 19.1], [1.368, 8.066, 18.91], [3.198, 4.773, 22.961], [1.448, 8.912, 22.687], [6.571, 7.554, 20.44], [8.45, 0.938, 22.497], [-0.241, 4.926, 20.766], [6.697, 6.138, 24.433], [-0.341, 7.456, 20.613], [1.581, 1.268, 20.463], [3.268, 2.377, 20.738], [6.829, 2.251, 20.114], [3.198, 3.334, 24.494], [8.37, 1.068, 20.432], [3.067, 9.237, 18.937], [4.991, 6.277, 20.435], [9.33, 1.125, 14.719], [9.249, 5.639, 12.279], [1.545, 2.671, 18.884], [9.028, 4.656, 13.883], [8.6, 1.489, 17.129], [9.95, 7.039, 12.848], [8.448, 7.758, 18.782], [3.054, 9.439, 16.894], [8.608, 10.152, 12.335], [2.671, 10.403, 15.422], [1.84, 9.386, 14.379], [2.009, 1.912, 13.281], [5.688, 7.988, 17.673], [4.244, 0.304, 14.785], [8.276, 10.263, 18.967], [6.562, 3.861, 18.36], [4.507, 4.416, 14.556], [6.757, 4.954, 14.54], [3.308, 5.026, 15.665], [4.778, 5.163, 18.813], [-0.098, 3.298, 16.86], [2.636, 10.41, 10.525], [0.488, 3.091, 14.613], [7.149, 1.252, 13.684], [7.565, 1.358, 15.74], [5.911, 9.375, 13.612]]}, "notes_on_the_results": {"known_limit": "Where our DFT code holds a lanthanide's 4f shell in the core, it uses pslibrary's PAW files with an added f projector. That projector was set by agreement with VASP, so a repeat in VASP isn't wholly independent. "}, "run_times": ["melt and quench of 2 cells with the learned potential PET-MAD, 64 runs (170 atoms): 2,472 to 7,018 s each on 4 vCPUs (AMD EPYC, Intel Xeon).", "r²SCAN relaxation in our DFT code, 126 runs (170 atoms): 130 to 1,284 s each on 16 vCPUs (AMD EPYC, Intel Xeon).", "HSE06 single point in our DFT code, 4 runs (170 atoms): 498 to 1,972 s each on 16 vCPUs (AMD EPYC, Intel Xeon)."]}